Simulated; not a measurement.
{"formula": "PtC10N2H8Cl2F2", "space_group": "P-1", "property": "Bader charges", "method": {"name": "r²SCAN+rVV10, with Bader's analysis of the density", "program": "our DFT code", "known_error": "In our tests on over 100 crystals, our DFT code's and VASP's mean charges of an element differed by 0.01 e in the median, and by about 0.3 e at most, in perchlorates, where our DFT code's match a calculation with all the electrons."}, "notes": ["Sites are numbered by element in the order of the structure's list, and are given only where an element's atoms differ by 0.05 e or more.", "A Bader charge is not an oxidation state: in a salt it's usually smaller, and in an alloy it also counts how the atoms share the space.", "Our own script averages the atoms' charges, and gives any maximum of the density on a bond between two like atoms of a non-metal or metalloid to those atoms.", "The values leave out spin–orbit coupling.", "The remaining notes are on the crystal's structure and ground state.", "In a crystal of molecules, the gap in r²SCAN+rVV10 was typically 35 to 45% narrower than by G₀W₀ in our tests.", "With spin–orbit coupling a gap in r²SCAN+rVV10 is usually too narrow, so it needn't be nearer the real one than the gap without."], "structure": {"cell": {"a": 6.728, "b": 7.017, "c": 7.482, "alpha": 64.28, "beta": 63.52, "gamma": 80.8}, "sites": [["N", "2i", 0.1532, 0.2441, 0.7114], ["H", "2i", 0.0043, 0.4656, 0.8398], ["H", "2i", 0.1833, 0.7739, 0.4868], ["H", "2i", 0.3134, 0.0448, 0.5545], ["H", "2i", 0.4565, 0.7116, 0.1545], ["Pt", "1a", 0, 0, 0], ["C", "2i", 0.1183, 0.4446, 0.6931], ["C", "2i", 0.2219, 0.6152, 0.4957], ["C", "2i", 0.2933, 0.2076, 0.5349], ["C", "2i", 0.3698, 0.5823, 0.3113], ["C", "2i", 0.4047, 0.3742, 0.3371], ["Cl", "2i", 0.1342, 0.1307, 0.1613], ["F", "2i", 0.4482, 0.672, 0.8299]], "relaxed_in": "r²SCAN+rVV10", "starting_structure": "a measured one from the Crystallography Open Database"}, "values": {"mean_charges_e": {"N": -1.26, "H": 0.13, "Pt": 0.73, "C": 0.32, "Cl": -0.53, "F": -0.69}, "charges_of_unlike_sites_e": {"C1": 0.5, "C2": 0.0, "C3": 0.56, "C4": 0.02, "C5": 0.53}, "mean_basin_volumes_Å3": {"N": 11.1, "H": 5.8, "Pt": 23.0, "C": 9.6, "Cl": 30.6, "F": 16.0}}, "ground_state": {"method": "r²SCAN+rVV10", "program": "our DFT code", "energy_above_hull_meV_per_atom": 280, "magnetic_order": "none"}, "run_times": {"this_property": ["Our DFT code, r²SCAN+rVV10 single point with Bader charges (25 atoms, 150 k-points): 13 s on 16 vCPUs (AMD EPYC)."]}}